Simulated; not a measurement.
{"material": "amorphous Si₃₈N₂₉H₂₀C₁₃ at 2.526 g/cm³", "family": "covalent amorphous films", "design": {"base": "Si", "second": "C", "second_percent": 13, "third": "N", "third_percent": 29, "fourth": "H", "fourth_percent": 20, "packing": 95}, "nominal_atomic_percent": {"C": 13.0, "H": 20.0, "N": 29.0, "Si": 38.0}, "method": "One cell of this glass, which learned potentials quenched from the melt and DFT then relaxed. One cell's values scatter about the glass's. Springs hindered gas molecules from forming while it was hot, and where there is Si they also hinder any O from bonding to C or H. The density is an input. So fast a quench leaves far more dangling bonds than a real film has, and the composition may really crystallise or unmix. VASP then calculated the cells in r²SCAN+rVV10 at one k-point, without spin. A cell counts as relaxed if no force is over 0.15 eV/Å. A learned potential proposes how the ions follow a strain or a field, and directions in which it slides are pinned. That can leave one cell's modulus a fifth too high. The moduli are Voigt's averages, an upper bound. Neighbours are counted within 0.4 Å of the sum of their covalent radii but not across four-membered rings, and their means are over the atoms other than hydrogen. The mean bond length averages each kind of bond's median, and leaves out bonds to hydrogen. The formation energy is from the elements' crystals and molecules, whose runs had their own cutoff and k-meshes, with no correction. The electrons' responses are plain r²SCAN's. The spectrum is of independent electrons on a finer mesh, with the empty bands raised by HSE06's shift. The index is at 633 nm, from ε∞ in a finite field, with that spectrum's dispersion. A defect's absorption can pull a cell's index below √ε∞.", "check_against_measurements": {"summary": "Against measurements on deposited films, at their measured densities, this method's mean error, and its root-mean-square error in a change, were: Young's modulus 15% high and 31% (9 cases, and 4 with no value); index 31% high and 76% (10 cases, and 7 with no value); dielectric constant κ 4% low and 23% (13 cases, and 1 with no value). Over amorphous materials of all sorts, they were 1% high and 2% for 50 bond lengths, and 1% high and 13% for 53 coordination numbers. The index did no better than predicting no change. No formation energy or thermal conductivity was compared.", "properties": {"Young's modulus": {"bar": "missed, with an error in a change of 31%, against a bar of 22% and 143% for predicting no change", "least_change_taken_as_resolved": "37%"}, "dielectric constant κ": {"bar": "missed, with an error in a change of 23%, against a bar of 15% and 40% for predicting no change", "least_change_taken_as_resolved": "27%"}, "mean bond length": {"bar": "missed, with an error in a change of 2.7% among films, against a bar of 2% and 22% for predicting no change", "least_change_taken_as_resolved": "4%"}, "mean coordination number": {"bar": "missed, with an error in a change of 13% (15% among films), against a bar of 10% and 69% for predicting no change", "least_change_taken_as_resolved": "17%"}}, "failed": {"refractive index": "an error in a change of 76%, against a bar of 3.5% and 18% for predicting no change"}}, "atoms_in_the_cell": {"C": 15, "H": 23, "N": 33, "Si": 43}, "density_g_per_cm3": 2.526, "youngs_modulus_gpa": 175.049, "mean_coordination": 3.626, "mean_bond_length_angstrom": 1.807, "formation_energy_ev_per_atom": -0.516, "pressure_gpa": -2.378, "bulk_modulus_gpa": 99.946, "shear_modulus_gpa": 72.448, "failures": [], "structure_from_the_learned_potential": {"cubic_cell_side_angstrom": 10.719, "positions_angstrom": {"C": [[7.352, 5.763, 1.623], [6.478, 4.52, 6.556], [2.673, 4.631, 4.44], [9.866, 0.837, 5.158], [9.212, 3.796, 2.458], [2.425, 9.634, 9.586], [2.665, 6.578, 9.409], [2.586, 3.724, 10.133], [8.749, 0.87, 2.075], [8.944, 6.438, 7.57], [6.166, 2.693, 1.996], [7.728, 2.744, 4.491], [7.91, 1.632, 7.392], [10.301, 3.482, 8.447], [2.742, 5.814, 1.689]], "H": [[0.881, 7.706, 4.21], [4.905, 5.617, 8.459], [6.62, 7.536, 3.538], [3.454, 7.051, 8.807], [3.452, 9.425, 9.276], [9.235, 8.318, 1.303], [8.027, 0.048, 1.973], [1.094, 4.034, 2.199], [6.07, 2.23, 1.006], [4.442, 1.723, 0.201], [7.641, 3.992, 8.878], [2.144, 5.928, 8.694], [1.281, 5.237, 6.674], [4.069, 7.007, 3.532], [4.878, 8.301, 0.372], [8.4, 8.729, 4.008], [0.106, 3.757, 7.535], [0.289, 6.163, 4.628], [0.831, 7.3, 6.549], [2.481, 10.155, 10.543], [10.001, 6.296, 2.096], [2.203, 1.156, 0.697], [5.149, 8.869, 2.152]], "N": [[0.083, 9.689, 2.871], [8.629, 1.294, 9.761], [3.545, 3.91, 7.07], [7.654, 6.353, 9.713], [4.458, 6.338, 5.902], [0.135, 8.225, 8.795], [2.715, 8.781, 2.912], [7.107, 10.522, 5.366], [3.412, 2.875, 2.207], [9.576, 8.925, 6.269], [4.676, 0.367, 3.544], [5.09, 5.235, 0.38], [5.671, 5.044, 3.631], [1.472, 9.968, 5.378], [4.621, 8.413, 7.619], [0.008, 2.404, 0.462], [10.599, 3.758, 5.06], [10.411, 10.26, 0.065], [4.777, 2.77, 4.708], [3.171, 1.389, 8.71], [5.343, 2.534, 8.487], [0.529, 1.755, 3.166], [8.445, 9.436, 8.868], [4.835, 8.973, 4.84], [9.947, 5.022, 10.534], [2.088, 1.944, 5.553], [4.397, 0.518, 6.427], [1.078, 7.995, 0.779], [5.899, 10.513, 8.888], [8.289, 5.635, 4.586], [5.578, 7.959, 10.442], [6.961, 7.638, 5.964], [0.023, 0.28, 8.011]], "Si": [[6.196, 3.724, 4.884], [1.955, 0.194, 8.306], [6.819, 3.135, 7.835], [7.706, 6.053, 6.22], [1.029, 5.073, 5.243], [3.128, 2.276, 0.549], [6.382, 6.467, 0.138], [0.027, 2.935, 2.078], [10.298, 7.615, 7.238], [2.231, 7.459, 1.885], [4.704, 2.05, 3.103], [7.102, 6.18, 3.389], [2.628, 4.338, 2.651], [9.156, 5.31, 1.38], [7.562, 0.232, 8.78], [4.144, 5.817, 4.331], [4.32, 9.372, 3.251], [5.358, 10.589, 5.147], [0.411, 3.695, 10.064], [3.583, 3.055, 8.596], [9.623, 1.041, 0.402], [9.489, 1.867, 8.337], [1.314, 9.069, 3.921], [3.276, 3.206, 5.506], [7.761, 7.728, 8.606], [10.093, 0.458, 3.307], [4.785, 0.891, 8.115], [10.518, 9.041, 1.284], [5.926, 4.535, 1.748], [2.616, 0.343, 6.183], [7.988, 8.948, 5.41], [8.089, 1.267, 5.596], [1.561, 8.017, 9.782], [9.065, 4.088, 4.282], [0.496, 2.148, 4.861], [3.315, 5.38, 0.003], [4.795, 5.146, 7.083], [8.961, 5.253, 9.096], [10.616, 10.289, 6.207], [10.089, 9.712, 9.169], [5.722, 8.683, 8.811], [7.889, 2.44, 2.639], [5.169, 7.899, 6.158]]}}, "structure_relaxed_by_dft": {"cubic_cell_side_angstrom": 10.719, "positions_angstrom": {"C": [[7.365, 5.752, 1.599], [6.49, 4.535, 6.584], [2.626, 4.655, 4.463], [9.853, 0.852, 5.178], [9.174, 3.758, 2.454], [2.477, 9.587, 9.435], [2.621, 6.521, 9.398], [2.538, 3.697, 10.172], [8.722, 0.836, 2.112], [8.996, 6.436, 7.558], [6.126, 2.69, 2.013], [7.697, 2.741, 4.514], [7.88, 1.649, 7.417], [10.22, 3.55, 8.487], [2.704, 5.822, 1.739]], "H": [[1.067, 7.7, 4.297], [4.914, 5.676, 8.468], [6.648, 7.568, 3.539], [3.417, 6.986, 8.796], [3.327, 9.252, 8.805], [9.231, 8.289, 1.338], [8.023, 10.706, 2.021], [1.013, 4.062, 2.107], [6.015, 2.204, 1.033], [4.402, 1.73, 0.22], [7.527, 3.886, 8.991], [2.085, 5.861, 8.696], [1.219, 5.253, 6.674], [4.059, 7.078, 3.514], [4.693, 8.029, 0.256], [8.382, 8.74, 4.016], [0.042, 3.768, 7.56], [0.25, 6.205, 4.615], [0.884, 7.311, 6.564], [2.88, 10.059, 10.338], [10.007, 6.274, 2.183], [2.167, 1.09, 0.651], [5.298, 8.982, 2.172]], "N": [[0.099, 9.653, 2.897], [8.588, 1.276, 9.787], [3.537, 3.949, 7.104], [7.677, 6.312, 9.659], [4.474, 6.336, 5.855], [0.137, 8.241, 8.802], [2.795, 8.935, 2.89], [7.12, 10.526, 5.425], [3.328, 2.828, 2.253], [9.6, 8.929, 6.265], [4.714, 0.419, 3.615], [5.097, 5.215, 0.366], [5.685, 5.062, 3.617], [1.483, 10.006, 5.385], [4.664, 8.375, 7.614], [10.686, 2.368, 0.462], [10.566, 3.765, 5.056], [10.363, 10.23, 0.092], [4.744, 2.827, 4.735], [3.129, 1.404, 8.7], [5.297, 2.529, 8.504], [0.52, 1.744, 3.182], [8.443, 9.442, 8.826], [4.888, 8.986, 4.841], [9.982, 5.032, 10.581], [2.068, 1.988, 5.589], [4.369, 0.498, 6.46], [1.117, 8.01, 0.781], [5.887, 10.503, 8.891], [8.276, 5.632, 4.575], [5.593, 7.917, 10.424], [6.99, 7.633, 6.007], [0.015, 0.329, 8.03]], "Si": [[6.184, 3.752, 4.9], [1.916, 0.22, 8.317], [6.785, 3.15, 7.877], [7.73, 6.039, 6.226], [0.983, 5.098, 5.23], [3.072, 2.248, 0.594], [6.393, 6.434, 0.101], [0.021, 2.919, 2.083], [10.341, 7.632, 7.24], [2.739, 7.709, 1.515], [4.668, 2.08, 3.137], [7.11, 6.201, 3.367], [2.62, 4.37, 2.659], [9.18, 5.307, 1.423], [7.544, 0.234, 8.778], [4.102, 5.847, 4.261], [4.385, 9.43, 3.237], [5.371, 10.595, 5.19], [0.419, 3.696, 10.104], [3.551, 3.068, 8.626], [9.584, 1.006, 0.431], [9.441, 1.893, 8.379], [1.411, 9.059, 3.892], [3.247, 3.268, 5.533], [7.794, 7.724, 8.582], [10.102, 0.422, 3.321], [4.757, 0.89, 8.142], [10.555, 8.973, 1.306], [5.918, 4.533, 1.749], [2.598, 0.392, 6.184], [8.002, 8.954, 5.43], [8.084, 1.281, 5.622], [1.582, 8.013, 9.827], [9.036, 4.078, 4.269], [0.481, 2.159, 4.865], [3.286, 5.387, 0.066], [4.784, 5.192, 7.091], [9.051, 5.275, 9.103], [10.625, 10.302, 6.197], [10.088, 9.717, 9.19], [5.732, 8.655, 8.84], [7.854, 2.415, 2.651], [5.187, 7.891, 6.131]]}}, "run_times": ["melt and quenches on learned NEPs in LAMMPS, and an anneal on PET-MAD-S 1.6, 6 runs (114 to 117 atoms): 5,116 to 7,270 s each on 4 vCPUs (AMD EPYC).", "r²SCAN+rVV10 relaxation in VASP, 6 runs (114 to 117 atoms): 743 to 1,574 s each on 16 vCPUs (AMD EPYC).", "r²SCAN response to a field in VASP, 4 runs (114 to 117 atoms): 590 to 1,457 s each on 16 vCPUs (AMD EPYC, Intel Xeon).", "r²SCAN+rVV10 force constants in VASP, 4 runs (114 to 117 atoms): 581 to 961 s each on 16 vCPUs (AMD EPYC, Intel Xeon).", "r²SCAN+rVV10 elastic constants in VASP, 6 runs (114 to 117 atoms): 637 to 1,759 s each on 16 vCPUs (AMD EPYC, Intel Xeon).", "HSE06 levels in VASP, 4 runs (114 to 117 atoms): 97 to 132 s each on 16 vCPUs (AMD EPYC).", "r²SCAN optical spectrum in VASP, 4 runs (114 to 117 atoms): 334 to 435 s each on 16 vCPUs (AMD EPYC)."]}